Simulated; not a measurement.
{"formula": "CuInSe2", "space_group": "I-42d", "property": "relaxed structure and ground state", "method": {"name": "r²SCAN0", "program": "dft", "in_general": "The crystal is relaxed with density functional theory in a plane-wave PAW code, using r²SCAN0, a hybrid of r²SCAN with a quarter of exact exchange, with spin. DFT starts from a learned potential's guess (PET-MAD or PET-OMat) where that lies near the starting structure, and from the starting structure too where the guess goes far. A few collinear magnetic orders are tried wherever a moment survives, and the relaxation keeps the starting symmetry unless such an order lowers it. All this is at 0 K, for perfectly ordered crystals, without zero-point energy, spin–orbit coupling, a Hubbard U or long-range dispersion forces. Here r²SCAN relaxes each crystal first and searches its magnetic orders. r²SCAN0 then relaxes it again on a coarser k-mesh, and its energy is corrected to the usual mesh by the change that r²SCAN shows between the two. In HSE06, where we tested it, that leaves an error of about 2 meV per atom in an insulator, and up to 20 in a metal. Where both functionals give a crystal no moments and a gap of over 0.15 eV, and r²SCAN shows that the coarser mesh displaces its structure, that is corrected in the same way.", "caveats": ["r²SCAN0 is meant for wide gaps. In our tests, those that it put under 5 eV were 0.8 eV too wide on average."]}, "structure": {"cell": {"a": 5.794, "c": 11.648}, "sites": [["Cu", "4a", 0, 0, 0], ["In", "4b", 0, 0, 0.5], ["Se", "8d", 0.2279, 0.25, 0.125]], "relaxed_in": "r²SCAN0", "starting_structure": "a measured one from the Crystallography Open Database", "before_relaxation": {"space_group": "I-42d", "cell": {"a": 5.784, "c": 11.621}, "sites": [["Cu", "4a", 0, 0, 0], ["In", "4b", 0, 0, 0.5], ["Se", "8d", 0.2274, 0.25, 0.125]]}}, "values": {"volume_Å3_per_atom": 24.43, "density_g_per_cm3": 5.71, "formation_energy_eV_per_atom": -0.699, "band_gap_eV": 1.76, "least_direct_gap_eV": 1.76, "magnetic_order": "none"}, "measured": ["Measured at 293 K: a = 5.784 Å and c = 11.621 Å (Souilah et al., Journal of Solid State Chemistry, 2010; COD 1563481). The relaxed volume is 0.6% larger. In the measured cell, the relaxed fractional coordinates put every atom within 0.01 Å of its measured place."], "notes_on_the_results": {"notes": ["Relaxed CuInSe₂: space group I-42d, 8 atoms in the primitive cell, 24.43 Å³ per atom, 5.71 g/cm³", "Neighbours: Cu has 4 Se at 2.44 Å [CuSe₄ tetrahedron]. In has 4 Se at 2.59 Å [InSe₄ tetrahedron]. Se has 2 Cu at 2.44 Å and 2 In at 2.59 Å.", "Formation energy: −0.699 eV per atom, from fcc Cu (space group Fm-3m), tetragonal In (space group I4/mmm) and trigonal Se (space group P3_121).", "Magnetism: no moments. No lower state with moments came from a search in r²SCAN, or from a start with high spins in r²SCAN0.", "r²SCAN had relaxed the crystal to 24.57 Å³ per atom.", "Band gap (r²SCAN0): 1.76 eV, direct, at Γ. On this structure r²SCAN's gap is 0.13 eV, and direct. r²SCAN0 is meant for wide gaps. In our tests, those that it put under 5 eV were 0.8 eV too wide on average."]}, "run_times": {"this_calculation": ["r²SCAN single point, 7 runs (8 atoms): from 6 s (75 k-points) to 2.1 min (200 k-points, spin-polarised, light settings) on 4 vCPUs (Intel Xeon), summing to 3.8 min.", "r²SCAN relaxation (8 atoms, 200 k-points, 4 steps): 45 s on 4 vCPUs (Intel Xeon).", "r²SCAN0 single point, 5 runs (8 atoms, 75 k-points): from 28 s to 7.7 min (spin-polarised) on 16 vCPUs, summing to 17 min.", "PBEsol+U single point (8 atoms, 16 k-points, spin-polarised): 5 s on 4 vCPUs (Intel Xeon).", "r²SCAN0 relaxation (8 atoms, 75 k-points, 5 steps): 2.9 min on 16 vCPUs (AMD EPYC).", "r²SCAN single point with band energies, 3 runs (8 atoms, 147 k-points): from 10 s (bands at 3 k-points) to 63 s (bands at 70 k-points) on 4 vCPUs (Intel Xeon), summing to 83 s.", "Together these used 5.8 vCPU-hours."]}}